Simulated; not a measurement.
{"formula": "Ca3PdIn3Sn2", "space_group": "P-62m", "property": "Bader charges", "method": {"name": "r²SCAN, with Bader's analysis of the density", "program": "our DFT code", "known_error": "In our tests on over 100 crystals, our DFT code's and VASP's mean charges of an element differed by 0.01 e in the median, and by about 0.3 e at most, in perchlorates, where our DFT code's match a calculation with all the electrons."}, "notes": ["A Bader charge is not an oxidation state: in a salt it's usually smaller, and in an alloy it also counts how the atoms share the space.", "Our own script averages the atoms' charges, and gives any maximum of the density on a bond between two like atoms of a non-metal or metalloid to those atoms.", "Electrons between the atoms, as in an electride, count as an atom's unless the density has a maximum there.", "The values leave out spin–orbit coupling."], "values": {"mean_charges_e": {"Ca": 1.37, "Pd": -1.15, "In": -0.1, "Sn": -1.32}, "mean_basin_volumes_Å3": {"Ca": 14.9, "Pd": 26.6, "In": 26.8, "Sn": 38.1}}, "structure": {"cell": {"a": 7.606, "c": 4.549}, "sites": [["Ca", "3f", 0.4064, 0, 0], ["Pd", "1a", 0, 0, 0], ["In", "3g", 0.7658, 0, 0.5], ["Sn", "2d", "1/3", "2/3", 0.5]], "relaxed_in": "r²SCAN", "starting_structure": "a calculated one from the Alexandria database"}, "ground_state": {"method": "r²SCAN", "program": "our DFT code", "energy_above_hull_meV_per_atom": 0, "magnetic_order": "none"}, "run_times": {"this_property": ["Our DFT code, r²SCAN single point with Bader charges (9 atoms, 539 k-points): 30 s on 4 vCPUs (AMD EPYC)."]}}